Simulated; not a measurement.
{"material": "amorphous Hf₀.₇Al₀.₃O₁.₈₅ on GaN", "family": "amorphous insulators on GaN and silicon carbide", "design": {"channel": "GaN", "host": "Hf", "guest": "Al", "share": 0.3, "nitrogen": 0}, "what": "one periodic stack of amorphous Hf₀.₇Al₀.₃O₁.₈₅ and GaN(0001), with two interfaces", "formula": "Al12Ga120Hf28H18N120O83", "method": "Quenched from the melt with the learned potential PET-MAD, and partly relaxed in r²SCAN with the channel's inner planes held. The barriers use this stack's line-up, HSE06 edges for the channel, and dielectric-dependent PBE0 edges for the vibrating glass. The channel is two mirrored halves, whose backs are capped with hydrogen and face each other across a gap.", "check_against_measurements": {"summary": "Barriers for holes were compared with 18 photoemission values from three groups, mostly of simple oxides on GaN. A change of insulator within one group's values was 0.63 eV off, against 1.03 eV for predicting no change, but among the metal oxides alone it was hardly better than predicting no change. Barriers for electrons failed the same check (1.6 eV off, no better than no change), and oxynitrides, the interface's own dipole and the other properties are unchecked.", "properties": {"barrier for holes": {"bar": "missed, with an error in a change of 0.63 eV, where 0.5 was allowed and predicting no change gives 1.03", "least_change_taken_as_resolved": "0.65 eV"}}, "failed": {"barrier for electrons": "an error in a change of 1.63 eV, against a bar of 0.50 and 1.60 for predicting no change"}}, "caveats": ["The hybrid's gaps of these glasses can miss those of real films by about 2 eV either way. Silica's is 9.9 eV against a measured 8.9 (Afanas'ev and Stesmans, 2000), and MgO's barriers on GaN are 2.3 eV for holes and 0.1 for electrons, against a measured 1.2 and 2.8 (Supardan and colleagues, 2019)."], "caution": "Some of these results are doubtful; see the notes after them.", "against_photoemission": "This very pair wasn't compared. In the check's HfO₂ on GaN, the barrier for holes is 0.31 eV above the median of 2 series of measurements (whose values span 1.3 eV). This design may miss by another amount.", "quench_ps": 13.8, "barriers_ev": {"electrons": 2.387, "holes": 0.835}, "r2scan_gap_at_one_k_point_ev": 2.318, "largest_force_left_ev_angstrom": 0.081, "structure_from_learned_potential": {"lattice_angstrom": [[9.567, 5.524, 0.0], [-9.567, 5.524, 0.0], [0.0, 0.0, 45.194]], "sites_fractional": [["Ga", 0.0038, 0.4911, 0.6198], ["Ga", 0.1714, 0.8305, 0.6202], ["Ga", 0.0004, 0.9991, 0.6176], ["Ga", 0.1663, 0.3267, 0.6176], ["Ga", 0.3412, 0.6628, 0.6215], ["Ga", 0.3325, 0.1625, 0.6203], ["Ga", 0.5042, 0.5, 0.6217], ["Ga", 0.6741, 0.8342, 0.6208], ["Ga", 0.5003, 0.9995, 0.6207], ["Ga", 0.663, 0.3301, 0.6205], ["Ga", 0.8347, 0.6627, 0.6218], ["Ga", 0.8353, 0.1631, 0.6199], ["N", 0.1718, 0.6615, 0.607], ["N", 0.3335, 0.9976, 0.6059], ["N", 0.1697, 0.1627, 0.6048], ["N", 0.3365, 0.4969, 0.6066], ["N", 0.5042, 0.8328, 0.6077], ["N", 0.497, 0.3315, 0.6064], ["N", 0.6712, 0.6664, 0.6067], ["N", 0.8329, 0.9977, 0.6049], ["N", 0.6675, 0.165, 0.607], ["N", 0.8357, 0.4949, 0.6073], ["N", 0.0022, 0.8295, 0.6073], ["N", 0.9999, 0.3273, 0.6051], ["Ga", 0.1677, 0.6659, 0.5635], ["Ga", 0.3333, 0.9999, 0.5631], ["Ga", 0.1677, 0.1662, 0.5623], ["Ga", 0.3345, 0.5003, 0.5633], ["Ga", 0.5007, 0.8334, 0.5638], ["Ga", 0.4993, 0.3334, 0.5634], ["Ga", 0.6675, 0.6667, 0.5636], ["Ga", 0.8326, 0.9996, 0.5625], ["Ga", 0.6667, 0.1666, 0.5635], ["Ga", 0.8335, 0.4993, 0.5637], ["Ga", 0.0, 0.8321, 0.5635], ["Ga", 0.9995, 0.3325, 0.5625], ["N", 0.0, 0.5, 0.5492], ["N", 0.1667, 0.8333, 0.5492], ["N", 0.0, 0.0, 0.5492], ["N", 0.1667, 0.3333, 0.5492], ["N", 0.3333, 0.6667, 0.5492], ["N", 0.3333, 0.1667, 0.5492], ["N", 0.5, 0.5, 0.5492], ["N", 0.6667, 0.8333, 0.5492], ["N", 0.5, 0.0, 0.5492], ["N", 0.6667, 0.3333, 0.5492], ["N", 0.8333, 0.6667, 0.5492], ["N", 0.8333, 0.1667, 0.5492], ["Ga", 0.0, 0.5, 0.5059], ["Ga", 0.1667, 0.8333, 0.5059], ["Ga", 0.0, 0.0, 0.5059], ["Ga", 0.1667, 0.3333, 0.5059], ["Ga", 0.3333, 0.6667, 0.5059], ["Ga", 0.3333, 0.1667, 0.5059], ["Ga", 0.5, 0.5, 0.5059], ["Ga", 0.6667, 0.8333, 0.5059], ["Ga", 0.5, 0.0, 0.5059], ["Ga", 0.6667, 0.3333, 0.5059], ["Ga", 0.8333, 0.6667, 0.5059], ["Ga", 0.8333, 0.1667, 0.5059], ["N", 0.1667, 0.6667, 0.4917], ["N", 0.3333, 1.0, 0.4917], ["N", 0.1667, 0.1667, 0.4917], ["N", 0.3333, 0.5, 0.4917], ["N", 0.5, 0.8333, 0.4917], ["N", 0.5, 0.3333, 0.4917], ["N", 0.6667, 0.6667, 0.4917], ["N", 0.8333, 1.0, 0.4917], ["N", 0.6667, 0.1667, 0.4917], ["N", 0.8333, 0.5, 0.4917], ["N", 0.0, 0.8333, 0.4917], ["N", 1.0, 0.3333, 0.4917], ["Ga", 0.1667, 0.6667, 0.4484], ["Ga", 0.3333, 1.0, 0.4484], ["Ga", 0.1667, 0.1667, 0.4484], ["Ga", 0.3333, 0.5, 0.4484], ["Ga", 0.5, 0.8333, 0.4484], ["Ga", 0.5, 0.3333, 0.4484], ["Ga", 0.6667, 0.6667, 0.4484], ["Ga", 0.8333, 1.0, 0.4484], ["Ga", 0.6667, 0.1667, 0.4484], ["Ga", 0.8333, 0.5, 0.4484], ["Ga", 0.0, 0.8333, 0.4484], ["Ga", 1.0, 0.3333, 0.4484], ["N", 0.0, 0.5, 0.4343], ["N", 0.1667, 0.8333, 0.4343], ["N", 0.0, 0.0, 0.4343], ["N", 0.1667, 0.3333, 0.4343], ["N", 0.3333, 0.6667, 0.4343], ["N", 0.3333, 0.1667, 0.4343], ["N", 0.5, 0.5, 0.4343], ["N", 0.6667, 0.8333, 0.4343], ["N", 0.5, 0.0, 0.4343], ["N", 0.6667, 0.3333, 0.4343], ["N", 0.8333, 0.6667, 0.4343], ["N", 0.8333, 0.1667, 0.4343], ["Ga", 0.0, 0.5, 0.391], ["Ga", 0.1667, 0.8333, 0.391], ["Ga", 0.0, 0.0, 0.391], ["Ga", 0.1667, 0.3333, 0.391], ["Ga", 0.3333, 0.6667, 0.391], ["Ga", 0.3333, 0.1667, 0.391], ["Ga", 0.5, 0.5, 0.391], ["Ga", 0.6667, 0.8333, 0.391], ["Ga", 0.5, 0.0, 0.391], ["Ga", 0.6667, 0.3333, 0.391], ["Ga", 0.8333, 0.6667, 0.391], ["Ga", 0.8333, 0.1667, 0.391], ["N", 0.1667, 0.6667, 0.3768], ["N", 0.3333, 1.0, 0.3768], ["N", 0.1667, 0.1667, 0.3768], ["N", 0.3333, 0.5, 0.3768], ["N", 0.5, 0.8333, 0.3768], ["N", 0.5, 0.3333, 0.3768], ["N", 0.6667, 0.6667, 0.3768], ["N", 0.8333, 1.0, 0.3768], ["N", 0.6667, 0.1667, 0.3768], ["N", 0.8333, 0.5, 0.3768], ["N", 0.0, 0.8333, 0.3768], ["N", 1.0, 0.3333, 0.3768], ["H", 0.3333, 1.0, 0.3542], ["H", 0.1667, 0.1667, 0.3542], ["H", 0.3333, 0.5, 0.3542], ["H", 0.5, 0.8333, 0.3542], ["H", 0.6667, 0.6667, 0.3542], ["H", 0.6667, 0.1667, 0.3542], ["H", 0.8333, 0.5, 0.3542], ["H", 0.0, 0.8333, 0.3542], ["H", 1.0, 0.3333, 0.3542], ["Ga", 0.0022, 0.5045, 0.9994], ["Ga", 0.1663, 0.8335, 0.9983], ["Ga", 0.0039, 0.0041, 0.9997], ["Ga", 0.1653, 0.335, 0.9985], ["Ga", 0.3354, 0.6664, 0.9981], ["Ga", 0.3381, 0.1712, 0.001], ["Ga", 0.5034, 0.4986, 0.0031], ["Ga", 0.6726, 0.8338, 0.999], ["Ga", 0.5015, 0.9995, 0.0074], ["Ga", 0.6741, 0.333, 0.0009], ["Ga", 0.8335, 0.6677, 0.0019], ["Ga", 0.8321, 0.1617, 0.9961], ["N", 0.1711, 0.6709, 0.0138], ["N", 0.333, 0.9993, 0.0137], ["N", 0.1715, 0.1718, 0.0141], ["N", 0.3351, 0.5007, 0.0139], ["N", 0.5031, 0.8323, 0.0133], ["N", 0.5058, 0.3307, 0.0156], ["N", 0.6683, 0.6691, 0.0155], ["N", 0.8361, 0.0019, 0.0134], ["N", 0.6701, 0.1648, 0.0146], ["N", 0.8354, 0.5011, 0.0146], ["N", 0.0026, 0.836, 0.0141], ["N", 0.9938, 0.3313, 0.0128], ["Ga", 0.1673, 0.6674, 0.0569], ["Ga", 0.3312, 0.9995, 0.058], ["Ga", 0.167, 0.1679, 0.0572], ["Ga", 0.3326, 0.4996, 0.0571], ["Ga", 0.5002, 0.8306, 0.0577], ["Ga", 0.5008, 0.3327, 0.0581], ["Ga", 0.6673, 0.6674, 0.0581], ["Ga", 0.8339, 0.0009, 0.0567], ["Ga", 0.6696, 0.1683, 0.0581], ["Ga", 0.8342, 0.5003, 0.0577], ["Ga", 0.0007, 0.8342, 0.0573], ["Ga", 0.9988, 0.3326, 0.0563], ["N", 0.0, 0.5, 0.0716], ["N", 0.1667, 0.8333, 0.0716], ["N", 0.0, 0.0, 0.0716], ["N", 0.1667, 0.3333, 0.0716], ["N", 0.3333, 0.6667, 0.0716], ["N", 0.3333, 0.1667, 0.0716], ["N", 0.5, 0.5, 0.0716], ["N", 0.6667, 0.8333, 0.0716], ["N", 0.5, 0.0, 0.0716], ["N", 0.6667, 0.3333, 0.0716], ["N", 0.8333, 0.6667, 0.0716], ["N", 0.8333, 0.1667, 0.0716], ["Ga", 0.0, 0.5, 0.1149], ["Ga", 0.1667, 0.8333, 0.1149], ["Ga", 0.0, 0.0, 0.1149], ["Ga", 0.1667, 0.3333, 0.1149], ["Ga", 0.3333, 0.6667, 0.1149], ["Ga", 0.3333, 0.1667, 0.1149], ["Ga", 0.5, 0.5, 0.1149], ["Ga", 0.6667, 0.8333, 0.1149], ["Ga", 0.5, 0.0, 0.1149], ["Ga", 0.6667, 0.3333, 0.1149], ["Ga", 0.8333, 0.6667, 0.1149], ["Ga", 0.8333, 0.1667, 0.1149], ["N", 0.1667, 0.6667, 0.1291], ["N", 0.3333, 1.0, 0.1291], ["N", 0.1667, 0.1667, 0.1291], ["N", 0.3333, 0.5, 0.1291], ["N", 0.5, 0.8333, 0.1291], ["N", 0.5, 0.3333, 0.1291], ["N", 0.6667, 0.6667, 0.1291], ["N", 0.8333, 1.0, 0.1291], ["N", 0.6667, 0.1667, 0.1291], ["N", 0.8333, 0.5, 0.1291], ["N", 0.0, 0.8333, 0.1291], ["N", 1.0, 0.3333, 0.1291], ["Ga", 0.1667, 0.6667, 0.1724], ["Ga", 0.3333, 1.0, 0.1724], ["Ga", 0.1667, 0.1667, 0.1724], ["Ga", 0.3333, 0.5, 0.1724], ["Ga", 0.5, 0.8333, 0.1724], ["Ga", 0.5, 0.3333, 0.1724], ["Ga", 0.6667, 0.6667, 0.1724], ["Ga", 0.8333, 1.0, 0.1724], ["Ga", 0.6667, 0.1667, 0.1724], ["Ga", 0.8333, 0.5, 0.1724], ["Ga", 0.0, 0.8333, 0.1724], ["Ga", 1.0, 0.3333, 0.1724], ["N", 0.0, 0.5, 0.1866], ["N", 0.1667, 0.8333, 0.1866], ["N", 0.0, 0.0, 0.1866], ["N", 0.1667, 0.3333, 0.1866], ["N", 0.3333, 0.6667, 0.1866], ["N", 0.3333, 0.1667, 0.1866], ["N", 0.5, 0.5, 0.1866], ["N", 0.6667, 0.8333, 0.1866], ["N", 0.5, 0.0, 0.1866], ["N", 0.6667, 0.3333, 0.1866], ["N", 0.8333, 0.6667, 0.1866], ["N", 0.8333, 0.1667, 0.1866], ["Ga", 0.0, 0.5, 0.2299], ["Ga", 0.1667, 0.8333, 0.2299], ["Ga", 0.0, 0.0, 0.2299], ["Ga", 0.1667, 0.3333, 0.2299], ["Ga", 0.3333, 0.6667, 0.2299], ["Ga", 0.3333, 0.1667, 0.2299], ["Ga", 0.5, 0.5, 0.2299], ["Ga", 0.6667, 0.8333, 0.2299], ["Ga", 0.5, 0.0, 0.2299], ["Ga", 0.6667, 0.3333, 0.2299], ["Ga", 0.8333, 0.6667, 0.2299], ["Ga", 0.8333, 0.1667, 0.2299], ["N", 0.1667, 0.6667, 0.244], ["N", 0.3333, 1.0, 0.244], ["N", 0.1667, 0.1667, 0.244], ["N", 0.3333, 0.5, 0.244], ["N", 0.5, 0.8333, 0.244], ["N", 0.5, 0.3333, 0.244], ["N", 0.6667, 0.6667, 0.244], ["N", 0.8333, 1.0, 0.244], ["N", 0.6667, 0.1667, 0.244], ["N", 0.8333, 0.5, 0.244], ["N", 0.0, 0.8333, 0.244], ["N", 1.0, 0.3333, 0.244], ["H", 0.3333, 1.0, 0.2666], ["H", 0.1667, 0.1667, 0.2666], ["H", 0.3333, 0.5, 0.2666], ["H", 0.5, 0.8333, 0.2666], ["H", 0.6667, 0.6667, 0.2666], ["H", 0.6667, 0.1667, 0.2666], ["H", 0.8333, 0.5, 0.2666], ["H", 0.0, 0.8333, 0.2666], ["H", 1.0, 0.3333, 0.2666], ["O", 0.7283, 0.1223, 0.8486], ["Hf", 0.487, 0.2525, 0.813], ["O", 0.0606, 0.498, 0.7663], ["Hf", 0.9816, 0.2876, 0.7626], ["O", 0.4235, 0.6273, 0.8506], ["O", 0.4216, 0.4019, 0.8607], ["O", 0.2673, 0.1002, 0.8224], ["O", 0.5392, 0.5368, 0.6618], ["O", 0.5391, 0.4817, 0.9643], ["O", 0.9682, 0.9819, 0.7079], ["Hf", 0.6271, 0.629, 0.7564], ["O", 0.6398, 0.0269, 0.9106], ["O", 0.3289, 0.6657, 0.9578], ["O", 0.6496, 0.2695, 0.7894], ["O", 0.216, 0.4796, 0.8137], ["O", 0.1776, 0.8007, 0.6607], ["Hf", 0.3533, 0.8326, 0.6893], ["O", 0.8368, 0.1501, 0.6604], ["O", 0.1616, 0.3127, 0.658], ["O", 0.9563, 0.9586, 0.785], ["O", 0.21, 0.1103, 0.7273], ["Hf", 0.9026, 0.5495, 0.7493], ["Hf", 0.1715, 0.0433, 0.9353], ["O", 0.6839, 0.8229, 0.9587], ["Hf", 0.434, 0.2625, 0.8867], ["O", 0.8265, 0.0858, 0.7771], ["Hf", 0.1727, 0.5177, 0.9366], ["Al", 0.3015, 0.0338, 0.7452], ["Hf", 0.8661, 0.8484, 0.8842], ["Al", 0.739, 0.9622, 0.9303], ["O", 0.3625, 0.9917, 0.7128], ["O", 0.9282, 0.5422, 0.8494], ["Hf", 0.0439, 0.5067, 0.8139], ["O", 0.1768, 0.2999, 0.7659], ["Al", 0.7633, 0.8979, 0.7887], ["O", 0.4099, 0.1973, 0.7632], ["Al", 0.9502, 0.4593, 0.8814], ["O", 0.9352, 0.5985, 0.7926], ["O", 0.0226, 0.3277, 0.7137], ["O", 0.6207, 0.9015, 0.8087], ["O", 0.1043, 0.2131, 0.8481], ["O", 0.5828, 0.0453, 0.7569], ["Hf", 0.651, 0.478, 0.6915], ["Hf", 0.5543, 0.57, 0.8299], ["O", 0.2222, 0.7306, 0.8191], ["O", 0.1462, 0.3592, 0.9596], ["O", 0.7367, 0.6931, 0.8554], ["O", 0.5539, 0.4296, 0.9141], ["Al", 0.6394, 0.9507, 0.734], ["O", 0.783, 0.0608, 0.7112], ["O", 0.5494, 0.1947, 0.9128], ["O", 0.0243, 0.7224, 0.7218], ["O", 0.839, 0.4658, 0.7008], ["O", 0.6182, 0.3165, 0.6601], ["Hf", 0.0121, 0.6407, 0.6826], ["Al", 0.7089, 0.2048, 0.9302], ["O", 0.8334, 0.6681, 0.9609], ["Hf", 0.8289, 0.263, 0.6955], ["O", 0.2352, 0.4711, 0.8993], ["O", 0.4277, 0.4673, 0.752], ["O", 0.467, 0.6324, 0.7925], ["Al", 0.4793, 0.1564, 0.6819], ["Hf", 0.1852, 0.4584, 0.6886], ["O", 0.8404, 0.7067, 0.7521], ["O", 0.9954, 0.0291, 0.6571], ["O", 0.697, 0.8437, 0.6627], ["Hf", 0.6043, 0.2432, 0.7446], ["O", 0.8251, 0.6521, 0.9064], ["Hf", 0.2763, 0.9271, 0.838], ["O", 0.9064, 0.3048, 0.8038], ["Al", 0.526, 0.3238, 0.9465], ["Al", 0.5523, 0.6987, 0.682], ["O", 0.4687, 0.001, 0.6607], ["Hf", 0.6696, 0.6338, 0.9335], ["Hf", 0.5485, 0.0635, 0.8757], ["O", 0.6239, 0.6356, 0.7102], ["O", 0.4894, 0.2942, 0.7087], ["Hf", 0.9108, 0.1665, 0.8686], ["O", 0.3412, 0.028, 0.8764], ["O", 0.4313, 0.875, 0.8568], ["O", 0.0283, 0.0378, 0.96], ["O", 0.196, 0.6395, 0.7029], ["O", 0.0226, 0.4727, 0.6614], ["O", 0.5536, 0.2398, 0.854], ["O", 0.7233, 0.7159, 0.7997], ["Hf", 0.8517, 0.6455, 0.8271], ["O", 0.0611, 0.5933, 0.9056], ["O", 0.6623, 0.4706, 0.8213], ["Hf", 0.6869, 0.1146, 0.8022], ["O", 0.0422, 0.8542, 0.8385], ["O", 0.3613, 0.1798, 0.9596], ["O", 0.6266, 0.1735, 0.7039], ["O", 0.7774, 0.121, 0.9561], ["O", 0.459, 0.0377, 0.8138], ["O", 0.8439, 0.6379, 0.6623], ["Hf", 0.0628, 0.0374, 0.8233], ["Hf", 0.4189, 0.7564, 0.8213], ["O", 0.1558, 0.8576, 0.9571], ["O", 0.4088, 0.3843, 0.8064], ["O", 0.0164, 0.546, 0.9594], ["O", 0.5154, 0.821, 0.7073], ["O", 0.8916, 0.0434, 0.9034], ["O", 0.6936, 0.7962, 0.9072], ["O", 0.3148, 0.1409, 0.6625], ["O", 0.1671, 0.9076, 0.7649], ["O", 0.2667, 0.3455, 0.7062], ["O", 0.8434, 0.2992, 0.9009], ["Al", 0.3203, 0.4516, 0.7854], ["O", 0.3774, 0.6594, 0.6634], ["Hf", 0.2467, 0.4236, 0.859], ["Hf", 0.9952, 0.6963, 0.9326], ["Hf", 0.1606, 0.1489, 0.6853], ["O", 0.6716, 0.3093, 0.9597], ["O", 0.8211, 0.3153, 0.7436], ["O", 0.6835, 0.4622, 0.7437], ["Hf", 0.0013, 0.892, 0.7448], ["Al", 0.8443, 0.9954, 0.681], ["O", 0.248, 0.188, 0.9047], ["Al", 0.3178, 0.2934, 0.7401], ["O", 0.0334, 0.3913, 0.8584], ["O", 0.6801, 0.8346, 0.7531], ["O", 0.0449, 0.8824, 0.9075], ["O", 0.8859, 0.9806, 0.848]]}, "structure_after_r2scan": {"lattice_angstrom": [[9.567, 5.524, 0.0], [-9.567, 5.524, 0.0], [0.0, 0.0, 45.194]], "sites_fractional": [["Ga", 0.0012, 0.4928, 0.6202], ["Ga", 0.1686, 0.8315, 0.6205], ["Ga", 0.998, 0.0007, 0.6182], ["Ga", 0.1647, 0.3288, 0.6181], ["Ga", 0.3388, 0.6643, 0.6218], ["Ga", 0.3301, 0.1634, 0.6205], ["Ga", 0.5022, 0.5014, 0.6219], ["Ga", 0.6718, 0.8355, 0.6213], ["Ga", 0.4978, 0.0006, 0.6212], ["Ga", 0.6622, 0.3315, 0.6208], ["Ga", 0.8321, 0.664, 0.6219], ["Ga", 0.833, 0.1644, 0.6203], ["N", 0.1698, 0.6628, 0.6073], ["N", 0.3313, 0.9985, 0.606], ["N", 0.1677, 0.1643, 0.6051], ["N", 0.3348, 0.4985, 0.6068], ["N", 0.5022, 0.8342, 0.6079], ["N", 0.496, 0.3327, 0.6067], ["N", 0.6692, 0.668, 0.6068], ["N", 0.8308, 0.999, 0.6052], ["N", 0.6653, 0.1658, 0.6071], ["N", 0.834, 0.4968, 0.6074], ["N", 1.0, 0.8312, 0.6074], ["N", 0.9981, 0.3288, 0.6053], ["Ga", 0.1675, 0.666, 0.5638], ["Ga", 0.3331, 0.0, 0.5632], ["Ga", 0.1674, 0.1664, 0.5626], ["Ga", 0.3343, 0.5005, 0.5635], ["Ga", 0.5005, 0.8337, 0.5641], ["Ga", 0.4992, 0.3336, 0.5636], ["Ga", 0.6673, 0.6671, 0.5637], ["Ga", 0.8323, 0.9998, 0.5628], ["Ga", 0.6664, 0.1666, 0.5637], ["Ga", 0.8333, 0.4995, 0.5638], ["Ga", 0.9998, 0.8325, 0.5637], ["Ga", 0.9993, 0.3327, 0.5627], ["N", 0.0, 0.5, 0.5492], ["N", 0.1667, 0.8333, 0.5492], ["N", 0.0, 0.0, 0.5492], ["N", 0.1667, 0.3333, 0.5492], ["N", 0.3333, 0.6667, 0.5492], ["N", 0.3333, 0.1667, 0.5492], ["N", 0.5, 0.5, 0.5492], ["N", 0.6667, 0.8333, 0.5492], ["N", 0.5, 0.0, 0.5492], ["N", 0.6667, 0.3333, 0.5492], ["N", 0.8333, 0.6667, 0.5492], ["N", 0.8333, 0.1667, 0.5492], ["Ga", 0.0, 0.5, 0.5059], ["Ga", 0.1667, 0.8333, 0.5059], ["Ga", 0.0, 0.0, 0.5059], ["Ga", 0.1667, 0.3333, 0.5059], ["Ga", 0.3333, 0.6667, 0.5059], ["Ga", 0.3333, 0.1667, 0.5059], ["Ga", 0.5, 0.5, 0.5059], ["Ga", 0.6667, 0.8333, 0.5059], ["Ga", 0.5, 0.0, 0.5059], ["Ga", 0.6667, 0.3333, 0.5059], ["Ga", 0.8333, 0.6667, 0.5059], ["Ga", 0.8333, 0.1667, 0.5059], ["N", 0.1667, 0.6667, 0.4917], ["N", 0.3333, 1.0, 0.4917], ["N", 0.1667, 0.1667, 0.4917], ["N", 0.3333, 0.5, 0.4917], ["N", 0.5, 0.8333, 0.4917], ["N", 0.5, 0.3333, 0.4917], ["N", 0.6667, 0.6667, 0.4917], ["N", 0.8333, 1.0, 0.4917], ["N", 0.6667, 0.1667, 0.4917], ["N", 0.8333, 0.5, 0.4917], ["N", 0.0, 0.8333, 0.4917], ["N", 1.0, 0.3333, 0.4917], ["Ga", 0.1667, 0.6667, 0.4484], ["Ga", 0.3333, 1.0, 0.4484], ["Ga", 0.1667, 0.1667, 0.4484], ["Ga", 0.3333, 0.5, 0.4484], ["Ga", 0.5, 0.8333, 0.4484], ["Ga", 0.5, 0.3333, 0.4484], ["Ga", 0.6667, 0.6667, 0.4484], ["Ga", 0.8333, 1.0, 0.4484], ["Ga", 0.6667, 0.1667, 0.4484], ["Ga", 0.8333, 0.5, 0.4484], ["Ga", 0.0, 0.8333, 0.4484], ["Ga", 1.0, 0.3333, 0.4484], ["N", 0.0, 0.5, 0.4343], ["N", 0.1667, 0.8333, 0.4343], ["N", 0.0, 0.0, 0.4343], ["N", 0.1667, 0.3333, 0.4343], ["N", 0.3333, 0.6667, 0.4343], ["N", 0.3333, 0.1667, 0.4343], ["N", 0.5, 0.5, 0.4343], ["N", 0.6667, 0.8333, 0.4343], ["N", 0.5, 0.0, 0.4343], ["N", 0.6667, 0.3333, 0.4343], ["N", 0.8333, 0.6667, 0.4343], ["N", 0.8333, 0.1667, 0.4343], ["Ga", 0.0, 0.5, 0.391], ["Ga", 0.1667, 0.8333, 0.391], ["Ga", 0.0, 0.0, 0.391], ["Ga", 0.1667, 0.3333, 0.391], ["Ga", 0.3333, 0.6667, 0.391], ["Ga", 0.3333, 0.1667, 0.391], ["Ga", 0.5, 0.5, 0.391], ["Ga", 0.6667, 0.8333, 0.391], ["Ga", 0.5, 0.0, 0.391], ["Ga", 0.6667, 0.3333, 0.391], ["Ga", 0.8333, 0.6667, 0.391], ["Ga", 0.8333, 0.1667, 0.391], ["N", 0.1667, 0.6667, 0.3768], ["N", 0.3333, 1.0, 0.3768], ["N", 0.1667, 0.1667, 0.3768], ["N", 0.3333, 0.5, 0.3768], ["N", 0.5, 0.8333, 0.3768], ["N", 0.5, 0.3333, 0.3768], ["N", 0.6667, 0.6667, 0.3768], ["N", 0.8333, 1.0, 0.3768], ["N", 0.6667, 0.1667, 0.3768], ["N", 0.8333, 0.5, 0.3768], ["N", 0.0, 0.8333, 0.3768], ["N", 1.0, 0.3333, 0.3768], ["H", 0.3333, 1.0, 0.3542], ["H", 0.1667, 0.1667, 0.3542], ["H", 0.3333, 0.5, 0.3542], ["H", 0.5, 0.8333, 0.3542], ["H", 0.6667, 0.6667, 0.3542], ["H", 0.6667, 0.1667, 0.3542], ["H", 0.8333, 0.5, 0.3542], ["H", 0.0, 0.8333, 0.3542], ["H", 1.0, 0.3333, 0.3542], ["Ga", 0.9999, 0.506, 0.9994], ["Ga", 0.164, 0.8345, 0.998], ["Ga", 0.0018, 0.0056, 1.0], ["Ga", 0.1625, 0.3367, 0.9984], ["Ga", 0.333, 0.6674, 0.9982], ["Ga", 0.3361, 0.1724, 0.0009], ["Ga", 0.5017, 0.4994, 0.0029], ["Ga", 0.6702, 0.8351, 0.9992], ["Ga", 0.5001, 0.0009, 0.0069], ["Ga", 0.6712, 0.3346, 0.001], ["Ga", 0.8311, 0.6689, 0.0017], ["Ga", 0.829, 0.1626, 0.9962], ["N", 0.1693, 0.6724, 0.0139], ["N", 0.3314, 0.0003, 0.0136], ["N", 0.1701, 0.1738, 0.0142], ["N", 0.3334, 0.5016, 0.0138], ["N", 0.501, 0.8336, 0.0135], ["N", 0.5037, 0.3317, 0.0158], ["N", 0.6665, 0.6702, 0.0155], ["N", 0.8339, 0.0032, 0.0137], ["N", 0.668, 0.1666, 0.0147], ["N", 0.8331, 0.5025, 0.0147], ["N", 0.0007, 0.837, 0.0141], ["N", 0.9913, 0.3326, 0.0129], ["Ga", 0.1671, 0.6676, 0.0568], ["Ga", 0.331, 0.9995, 0.0578], ["Ga", 0.1669, 0.1684, 0.0571], ["Ga", 0.3324, 0.4998, 0.0569], ["Ga", 0.5, 0.831, 0.0575], ["Ga", 0.5006, 0.3329, 0.0581], ["Ga", 0.6671, 0.6675, 0.0579], ["Ga", 0.8336, 0.001, 0.0567], ["Ga", 0.6692, 0.1683, 0.058], ["Ga", 0.8339, 0.5005, 0.0575], ["Ga", 0.0004, 0.8342, 0.0571], ["Ga", 0.9982, 0.3328, 0.0563], ["N", 0.0, 0.5, 0.0716], ["N", 0.1667, 0.8333, 0.0716], ["N", 0.0, 0.0, 0.0716], ["N", 0.1667, 0.3333, 0.0716], ["N", 0.3333, 0.6667, 0.0716], ["N", 0.3333, 0.1667, 0.0716], ["N", 0.5, 0.5, 0.0716], ["N", 0.6667, 0.8333, 0.0716], ["N", 0.5, 0.0, 0.0716], ["N", 0.6667, 0.3333, 0.0716], ["N", 0.8333, 0.6667, 0.0716], ["N", 0.8333, 0.1667, 0.0716], ["Ga", 0.0, 0.5, 0.1149], ["Ga", 0.1667, 0.8333, 0.1149], ["Ga", 0.0, 0.0, 0.1149], ["Ga", 0.1667, 0.3333, 0.1149], ["Ga", 0.3333, 0.6667, 0.1149], ["Ga", 0.3333, 0.1667, 0.1149], ["Ga", 0.5, 0.5, 0.1149], ["Ga", 0.6667, 0.8333, 0.1149], ["Ga", 0.5, 0.0, 0.1149], ["Ga", 0.6667, 0.3333, 0.1149], ["Ga", 0.8333, 0.6667, 0.1149], ["Ga", 0.8333, 0.1667, 0.1149], ["N", 0.1667, 0.6667, 0.1291], ["N", 0.3333, 1.0, 0.1291], ["N", 0.1667, 0.1667, 0.1291], ["N", 0.3333, 0.5, 0.1291], ["N", 0.5, 0.8333, 0.1291], ["N", 0.5, 0.3333, 0.1291], ["N", 0.6667, 0.6667, 0.1291], ["N", 0.8333, 1.0, 0.1291], ["N", 0.6667, 0.1667, 0.1291], ["N", 0.8333, 0.5, 0.1291], ["N", 0.0, 0.8333, 0.1291], ["N", 1.0, 0.3333, 0.1291], ["Ga", 0.1667, 0.6667, 0.1724], ["Ga", 0.3333, 1.0, 0.1724], ["Ga", 0.1667, 0.1667, 0.1724], ["Ga", 0.3333, 0.5, 0.1724], ["Ga", 0.5, 0.8333, 0.1724], ["Ga", 0.5, 0.3333, 0.1724], ["Ga", 0.6667, 0.6667, 0.1724], ["Ga", 0.8333, 1.0, 0.1724], ["Ga", 0.6667, 0.1667, 0.1724], ["Ga", 0.8333, 0.5, 0.1724], ["Ga", 0.0, 0.8333, 0.1724], ["Ga", 1.0, 0.3333, 0.1724], ["N", 0.0, 0.5, 0.1866], ["N", 0.1667, 0.8333, 0.1866], ["N", 0.0, 0.0, 0.1866], ["N", 0.1667, 0.3333, 0.1866], ["N", 0.3333, 0.6667, 0.1866], ["N", 0.3333, 0.1667, 0.1866], ["N", 0.5, 0.5, 0.1866], ["N", 0.6667, 0.8333, 0.1866], ["N", 0.5, 0.0, 0.1866], ["N", 0.6667, 0.3333, 0.1866], ["N", 0.8333, 0.6667, 0.1866], ["N", 0.8333, 0.1667, 0.1866], ["Ga", 0.0, 0.5, 0.2299], ["Ga", 0.1667, 0.8333, 0.2299], ["Ga", 0.0, 0.0, 0.2299], ["Ga", 0.1667, 0.3333, 0.2299], ["Ga", 0.3333, 0.6667, 0.2299], ["Ga", 0.3333, 0.1667, 0.2299], ["Ga", 0.5, 0.5, 0.2299], ["Ga", 0.6667, 0.8333, 0.2299], ["Ga", 0.5, 0.0, 0.2299], ["Ga", 0.6667, 0.3333, 0.2299], ["Ga", 0.8333, 0.6667, 0.2299], ["Ga", 0.8333, 0.1667, 0.2299], ["N", 0.1667, 0.6667, 0.244], ["N", 0.3333, 1.0, 0.244], ["N", 0.1667, 0.1667, 0.244], ["N", 0.3333, 0.5, 0.244], ["N", 0.5, 0.8333, 0.244], ["N", 0.5, 0.3333, 0.244], ["N", 0.6667, 0.6667, 0.244], ["N", 0.8333, 1.0, 0.244], ["N", 0.6667, 0.1667, 0.244], ["N", 0.8333, 0.5, 0.244], ["N", 0.0, 0.8333, 0.244], ["N", 1.0, 0.3333, 0.244], ["H", 0.3333, 1.0, 0.2666], ["H", 0.1667, 0.1667, 0.2666], ["H", 0.3333, 0.5, 0.2666], ["H", 0.5, 0.8333, 0.2666], ["H", 0.6667, 0.6667, 0.2666], ["H", 0.6667, 0.1667, 0.2666], ["H", 0.8333, 0.5, 0.2666], ["H", 0.0, 0.8333, 0.2666], ["H", 1.0, 0.3333, 0.2666], ["O", 0.7116, 0.1263, 0.8496], ["Hf", 0.4691, 0.2555, 0.8137], ["O", 0.0438, 0.5006, 0.7668], ["Hf", 0.9628, 0.2895, 0.763], ["O", 0.4052, 0.6317, 0.8508], ["O", 0.4058, 0.407, 0.8614], ["O", 0.2499, 0.1005, 0.8237], ["O", 0.5328, 0.539, 0.6619], ["O", 0.5387, 0.4826, 0.9645], ["O", 0.9573, 0.9885, 0.7085], ["Hf", 0.6121, 0.6319, 0.757], ["O", 0.626, 0.0299, 0.9116], ["O", 0.3256, 0.6698, 0.958], ["O", 0.6307, 0.2705, 0.7902], ["O", 0.1958, 0.4781, 0.8139], ["O", 0.1681, 0.8031, 0.6611], ["Hf", 0.3436, 0.8357, 0.6899], ["O", 0.8287, 0.1526, 0.661], ["O", 0.1568, 0.3174, 0.6583], ["O", 0.9396, 0.9579, 0.7855], ["O", 0.1987, 0.1137, 0.7274], ["Hf", 0.8878, 0.5524, 0.75], ["Hf", 0.1656, 0.048, 0.9353], ["O", 0.6775, 0.8254, 0.959], ["Hf", 0.4211, 0.2704, 0.887], ["O", 0.8133, 0.0887, 0.7785], ["Hf", 0.1661, 0.5246, 0.9368], ["Al", 0.2854, 0.0339, 0.7457], ["Hf", 0.8556, 0.8534, 0.8836], ["Al", 0.7273, 0.9632, 0.9302], ["O", 0.3477, 0.9888, 0.7139], ["O", 0.9122, 0.5449, 0.8504], ["Hf", 0.0278, 0.5101, 0.8145], ["O", 0.1597, 0.301, 0.7668], ["Al", 0.7483, 0.9008, 0.7896], ["O", 0.3927, 0.1989, 0.7636], ["Al", 0.9375, 0.4629, 0.8819], ["O", 0.9172, 0.5999, 0.7934], ["O", 0.0072, 0.3321, 0.7141], ["O", 0.6078, 0.9058, 0.8101], ["O", 0.0885, 0.2143, 0.8488], ["O", 0.5688, 0.0468, 0.7581], ["Hf", 0.642, 0.4817, 0.6922], ["Hf", 0.5373, 0.5755, 0.8305], ["O", 0.2048, 0.7331, 0.8208], ["O", 0.1401, 0.3677, 0.9601], ["O", 0.719, 0.6951, 0.856], ["O", 0.5449, 0.4356, 0.9139], ["Al", 0.6272, 0.9559, 0.7344], ["O", 0.7733, 0.0657, 0.7121], ["O", 0.5389, 0.2023, 0.9139], ["O", 0.0102, 0.7249, 0.7222], ["O", 0.8301, 0.47, 0.702], ["O", 0.6226, 0.3168, 0.6608], ["Hf", 0.0028, 0.6437, 0.6833], ["Al", 0.7003, 0.2067, 0.9307], ["O", 0.8282, 0.6718, 0.961], ["Hf", 0.8126, 0.2647, 0.6957], ["O", 0.221, 0.474, 0.8992], ["O", 0.4125, 0.4681, 0.7531], ["O", 0.4485, 0.6369, 0.7933], ["Al", 0.474, 0.16, 0.6817], ["Hf", 0.1709, 0.4591, 0.6893], ["O", 0.8256, 0.7085, 0.753], ["O", 0.9897, 0.0332, 0.6574], ["O", 0.69, 0.8475, 0.6632], ["Hf", 0.5886, 0.2445, 0.7454], ["O", 0.8171, 0.6571, 0.9062], ["Hf", 0.258, 0.9293, 0.84], ["O", 0.8878, 0.3085, 0.8043], ["Al", 0.5225, 0.324, 0.9454], ["Al", 0.5435, 0.7028, 0.6823], ["O", 0.4611, 0.0032, 0.6611], ["Hf", 0.6626, 0.6372, 0.9333], ["Hf", 0.5326, 0.0667, 0.8764], ["O", 0.61, 0.6372, 0.7107], ["O", 0.4832, 0.2966, 0.7078], ["Hf", 0.8952, 0.1694, 0.8689], ["O", 0.3261, 0.0331, 0.8784], ["O", 0.4127, 0.8769, 0.8587], ["O", 0.0247, 0.0428, 0.9606], ["O", 0.1861, 0.6426, 0.7033], ["O", 0.0127, 0.4748, 0.6618], ["O", 0.536, 0.2419, 0.8547], ["O", 0.7056, 0.7179, 0.8003], ["Hf", 0.8326, 0.6444, 0.8278], ["O", 0.0506, 0.5971, 0.9057], ["O", 0.6438, 0.4723, 0.8224], ["Hf", 0.6723, 0.1182, 0.803], ["O", 0.0212, 0.858, 0.8413], ["O", 0.3571, 0.1818, 0.9599], ["O", 0.6113, 0.1681, 0.7053], ["O", 0.7679, 0.121, 0.9567], ["O", 0.4415, 0.0365, 0.8156], ["O", 0.8365, 0.6415, 0.6624], ["Hf", 0.046, 0.04, 0.8237], ["Hf", 0.4047, 0.7657, 0.8221], ["O", 0.1511, 0.862, 0.9572], ["O", 0.39, 0.387, 0.8075], ["O", 0.0126, 0.5536, 0.96], ["O", 0.5058, 0.8247, 0.7077], ["O", 0.879, 0.0464, 0.9036], ["O", 0.6834, 0.7996, 0.9073], ["O", 0.311, 0.1461, 0.6626], ["O", 0.1498, 0.9106, 0.7657], ["O", 0.252, 0.3473, 0.7075], ["O", 0.8335, 0.3026, 0.9017], ["Al", 0.3043, 0.4559, 0.7861], ["O", 0.3709, 0.6641, 0.6636], ["Hf", 0.2303, 0.4263, 0.8588], ["Hf", 0.988, 0.7031, 0.9324], ["Hf", 0.1544, 0.1535, 0.6854], ["O", 0.668, 0.3117, 0.9599], ["O", 0.804, 0.3157, 0.7443], ["O", 0.6682, 0.4643, 0.7441], ["Hf", 0.985, 0.8937, 0.7451], ["Al", 0.8366, 0.0016, 0.6817], ["O", 0.2375, 0.1974, 0.906], ["Al", 0.2958, 0.2939, 0.742], ["O", 0.0174, 0.394, 0.8586], ["O", 0.666, 0.8383, 0.7539], ["O", 0.0332, 0.8884, 0.9082], ["O", 0.8677, 0.9847, 0.8478]]}, "definitions": "The barrier for holes is the channel's valence edge less the insulator's, and that for electrons is the insulator's conduction edge less the channel's. By our own rule, the glass's valence edge passes over one filled level for every 20 anions, which in oxides usually puts it 0.2 to 0.7 eV under the highest, and with nitrogen can put it further. Its conduction edge passes over up to as many empty levels that are spread over fewer than ten atoms.", "notes_on_the_results": {"known_limit": "Against 12 measured cases on GaN and SiC, ten of this method's conduction edges were within about 0.8 eV, as often high as low. MgO's was about 3 eV too low, and that of an oxide of Al and Ti 1.5 eV too high. So a change in the barrier for electrons between insulators was no better than predicting none. "}, "run_times": ["r²SCAN and HSE06 on the channel's crystal (4 atoms): 11 s on 16 vCPUs (Intel Xeon).", "melt, quench and vibrations of the glass with PET-MAD, 6 runs (114 atoms): 2,317 to 2,909 s each on 4 vCPUs (AMD EPYC).", "r²SCAN relaxation of the glass in the DFT code, 6 runs (114 atoms): 196 to 564 s each on 16 vCPUs (AMD EPYC, Intel Xeon).", "levels of the glass in the DFT code, once with HSE06 and twice with dielectric-dependent PBE0, 6 runs (114 atoms): 466 to 752 s each on 16 vCPUs (AMD EPYC).", "melt and quench of the insulator on the channel with PET-MAD, 10 runs (291 atoms): 1,087 to 5,585 s each on 16 vCPUs (AMD EPYC, Intel Xeon).", "r²SCAN relaxation of the stack in the DFT code, 10 runs (381 atoms): 429 to 1,017 s each on 16 vCPUs (AMD EPYC, Intel Xeon)."]}